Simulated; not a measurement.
{"formula": "SrMnO3", "space_group": "P6_3/mmc", "property": "dielectric response", "method": {"name": "PBEsol+U (U = 3.9 eV on Mn) perturbation theory, at 0 K, in its magnetic order", "program": "dft", "known_error": "In our tests of PBEsol on magnetic insulators, nearly all with a U, the electronic permittivity was typically 17% above the measured one (17 crystals, whose mean errors ran from 5 to 40%), and the static one typically 15% off, mostly too high, and at worst by about 43% (19, many measured at room temperature)."}, "notes": ["The indices and the reflectance, at normal incidence, hold well below the gap and above the vibrations, and the polarisability is by Clausius and Mossotti's relation. A single permittivity is a mean over directions, and the single index and the reflectance follow from the mean electronic permittivity. The principal indices are listed lowest first, and the birefringence is their spread.", "Tensors have x along a and y in the plane of a and b, and a Born tensor is that of the atom at its site's listed position, with a row for each direction of the field. An element's sites are numbered in the structure's order.", "The listed frequencies are harmonic, at Γ and transverse, with each degenerate set given once, and a negative one is imaginary. Stability away from Γ wasn't calculated.", "The remaining notes are on the crystal's structure and ground state.", "In our tests on oxides, the gap in r²SCAN with a U missed measured ones by 0.5 eV on average, and was about as often too wide as too narrow.", "r²SCAN+U can choose the wrong magnetic order, or give one to a crystal that really has none."], "structure": {"cell": {"a": 5.448, "c": 9.077}, "sites": [["Sr", "2a", 0, 0, 0], ["Sr", "2c", "1/3", "2/3", 0.25], ["Mn", "4f", "1/3", "2/3", 0.6131], ["O", "6g", 0.5, 0, 0], ["O", "6h", 0.8189, 0.6378, 0.25]], "relaxed_in": "r²SCAN+U (U = 1.7 eV on Mn)", "starting_structure": "a measured one from the Crystallography Open Database"}, "values": {"static_permittivity": null, "electronic_permittivity": 6.35, "ionic_permittivity": null, "refractive_index": 2.52, "principal_refractive_indices": [2.401, 2.401, 2.743], "birefringence": 0.343, "reflectance_below_the_gap": 0.186, "electronic_polarisability_Å3_per_formula_unit": 8.84, "static_permittivity_tensor": null, "electronic_permittivity_tensor": [[5.76, 0, 0], [0, 5.76, 0], [0, 0, 7.53]], "born_charges_e": [{"site": "Sr1", "mean": 3.02, "tensor": [[3.15, 0, 0], [0, 3.15, 0], [0, 0, 2.75]]}, {"site": "Sr2", "mean": 2.53, "tensor": [[2.52, 0, 0], [0, 2.52, 0], [0, 0, 2.54]]}, {"site": "Mn", "mean": 4.47, "tensor": [[3.74, 0, 0], [0, 3.74, 0], [0, 0, 5.93]]}, {"site": "O1", "mean": -2.71, "tensor": [[-1.27, 0, 0], [0, -3.87, -1.76], [0, -2.15, -2.97]]}, {"site": "O2", "mean": -2.12, "tensor": [[-1.19, 0, 0], [0, -2.43, 0], [0, 0, -2.75]]}], "infrared_active_frequencies_cm-1": [41, 129, 136, 137, 155, 328, 334, 419, 461, 537, 639, 739], "permittivity_that_each_adds": null, "other_optical_frequencies_cm-1": [-72, -62, 64, 116, 126, 126, 148, 224, 237, 267, 276, 279, 319, 321, 346, 413, 429, 440, 445, 450, 562, 607, 628, 634, 646, 821], "highest_polar_longitudinal_frequency_cm-1": 814}, "measured": ["Measured on SrMnO3 (cubic perovskite, Pm-3m): electronic permittivity 7.6 (ceramic, 300 K, infrared reflectivity above the phonon frequencies).", "Measured on SrMnO3 (Pm-3m): highest zone-centre phonon 508 cm⁻¹ (polycrystal, 95.8% dense, 80 K, Raman)."], "ground_state": {"method": "r²SCAN+U", "program": "dft", "energy_above_hull_meV_per_atom": 0, "magnetic_order": "antiferromagnetic"}, "notes_on_the_results": {"notes": ["Perturbation theory here doesn't take r²SCAN+U with spin, so the crystal was relaxed again in PBEsol+U, with a U of 3.9 eV on Mn. These results are for that crystal, and the structure that is given is the one from which it began. The new cell is 1.0% smaller, and its gap on the k-mesh is 1.89 eV.", "The static permittivity is too unsure to count as a result. A vibration at Γ is imaginary, at 72i cm⁻¹, so in PBEsol+U the crystal would distort, unless zero-point motion or heat holds it. The ions' response holds only at a minimum. Moving the atoms along the vibration at 72i cm⁻¹ would lower the space group to Cmc2_1 or C222_1, or further, depending on how its components are combined. As calculated, the static permittivity would be 19.0 in the plane of a and b and 82.0 along c, with a mean of 40.0.", "The lowest optical vibration's kinetic energy is 73% O and 17% Mn, and the highest one's 89% O and 11% Mn.", "By site, the lowest vibration's kinetic energy is 63% O1 and 17% Mn.", "The structure's symmetry forbids piezoelectricity."]}, "run_times": {"this_property": ["PBEsol+U single point, 2 runs (20 atoms, spin-polarised): 15 s (75 k-points) and 91 s (196 k-points) on 4 vCPUs.", "PBEsol+U relaxation (20 atoms, 75 k-points, spin-polarised, 5 steps): 20 s on 16 vCPUs (AMD EPYC).", "PBEsol+U single point with band energies (20 atoms, 196 k-points, bands at 48 k-points, spin-polarised): 21 s on 16 vCPUs (AMD EPYC).", "PBEsol+U single point with band energies (20 atoms, 196 k-points, bands at 12 k-points, spin-polarised): 93 s on 4 vCPUs (Intel Xeon).", "PBEsol+U DFPT Γ-point phonons, permittivity and Born charges with their ground state (20 atoms, 75 k-points, 144-point k-mesh for the field's response in a reduced basis, spin-polarised): 6.3 min on 16 vCPUs (AMD EPYC).", "Together these used 2.1 vCPU-hours."]}}